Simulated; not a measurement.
{"formula": "Ba2GeSi2", "space_group": "C2/m", "property": "optical response and colour of a metal", "method": {"name": "r²SCAN", "program": "dft", "known_error": "In our tests on 21 metals, its reflectance near 633 nm missed the measured one by 4 percentage points in the median, but by 19 to 28 in copper, TiN and AuAl₂, and in an earlier test by 38 in VN."}, "notes": ["The spectrum is that of independent particles, without local fields or spin–orbit coupling. The free electrons' damping isn't calculated, but taken as 0.1 eV. The transitions between bands are smeared by 0.1 eV, and their lifetimes, which would smooth peaks and dips, are left out.", "A reflectance is a flat surface's at normal incidence, and the colour is that of its mirror reflection in daylight. They and ε are means over polarisations. The film is free-standing and has that mean ε, and the sunlight is AM1.5G. The sphere is far smaller than the wavelength, and a value for a range is a mean over photon energy. The dip is the lowest clear local minimum from 390 to 750 nm, and its place is only rough.", "The lowest plasmon is taken as the first energy at which ε₁ rises through zero with an ε₂ under 2, or under 5 if that zero is sharp. The strongest peak of energy loss can lie far higher. Over 8 eV ε₁ often grazes zero, so the plasmon can be many eV wide, and another zero could have counted. Its energy hasn't been tested against measurement."], "structure": {"cell": {"a": 12.302, "b": 4.76, "c": 10.828, "beta": 113.54}, "sites": [["Ba", "4i", 0.1149, 0, 0.4139], ["Ba", "4i", 0.2803, 0, 0.8506], ["Ge", "4i", 0.4507, 0, 0.1837], ["Si", "4i", 0.0299, 0, 0.91], ["Si", "4i", 0.4089, 0, 0.3874]], "relaxed_in": "r²SCAN", "starting_structure": "a calculated one from the Alexandria database"}, "values": {"unscreened_plasma_energy_of_free_electrons_eV": 2.79, "least_unscreened_plasma_energy_over_polarisations_eV": 1.84, "polarisation_of_plasmon_and_onset": "in the direction in which the crystal conducts best", "lowest_plasmon_eV": 11.14, "interband_onset_eV": null, "reflectance_percent": {"450 nm": 41, "550 nm": 38, "633 nm": 43, "650 nm": 43}, "permittivity_at_633_nm": {"ε1": 3.3, "ε2": 13}, "dip_in_reflectance": {"wavelength_nm": 540, "reflectance_percent": 38}, "interband_ε2": {"0.5 eV": 25, "0.75 eV": 27, "1 eV": 19, "1.25 eV": 18, "1.5 eV": 14, "2 eV": 12, "3 eV": 14, "5 eV": 7.4}, "colour_CIELAB": {"L*": 69, "a*": 4, "b*": -2, "C*": 4}, "sunlight_absorbed_by_an_opaque_piece_percent": 54, "daylight_through_a_10_nm_film_percent": 37, "width_of_hyperbolic_range_eV": 0.0, "absorption_of_a_small_sphere_in_water_um2_per_um3": {"400 to 700 nm": 15, "700 to 1350 nm": 6.6}, "mean_interband_ε2_from_800_to_2500_nm": 21}, "ground_state": {"method": "r²SCAN", "program": "dft", "energy_above_hull_meV_per_atom": 103, "magnetic_order": "none"}, "notes_on_the_results": {"notes": ["The free electrons' plasma energy is 2.79 eV (3.9 along b, 2.2 at 9° from c and 1.8 nearly perpendicular to the bc plane). The plasmon is given for light polarised in the direction in which the crystal conducts best. That polarisation's ε₁ first rises through zero at 1.79 eV, but with an ε₂ of 12 that is too damped to count as a plasmon. The lowest zero that is sharp, or has little loss, is the plasmon at 11.14 eV.", "Up to 8 eV, the mean ε₂ of the transitions between bands has local peaks of 28 at 0.6 eV and 14 at 3.0 eV. For light polarised in the direction in which the crystal conducts best, the ε₂ of the transitions between bands is already over 1 at 0.3 eV, the lowest energy that is looked at, so no onset is given. A clear window, in which it stays under 1 just above the plasmon, is looked for only where the plasmon lies under 5 eV.", "At 633 nm, by axis, ε is 0.71 + 12i along b, 1.1 + 18i nearly perpendicular to the ab plane and 8.1 + 9.0i at 7° from a. Depending on the polarisation, the reflectance runs from 34 to 51%, a contrast of 18 points by the unrounded values.", "The absorption of a small sphere of it in water has no strong, clear peak between 0.5 and 5 eV, but rises to 74 μm² per μm³ by 5 eV. The sphere's plasmon needs ε₁ near −3.5 and a small ε₂.", "From 3.08 eV to 4.96 eV, ε₁ is negative for one polarisation and positive for another, and that is the widest of several such stretches. But to count as hyperbolic it has to be larger in size than ε₂ in both, and no such range is 0.05 eV wide. Within that stretch it comes nearest at 4.56 eV, where ε is −3.2 + 6.5i along b and 3.0 + 8.5i nearly perpendicular to the bc plane."]}, "run_times": {"this_property": ["r²SCAN single point with independent-particle optics (10 atoms, 240 k-points, 142 bands, k·p interpolation between the k-points): 55 s on 16 vCPUs (Intel Xeon)."]}}